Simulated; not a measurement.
{"title": "On fluorinated β-Ga₂O₃(010), with 11.6 F per nm², Zn(CH₃)₂ hands one CH₃ to one Ga atom, and leaves with one of the surface's halogen atoms", "sort": "barrier of a ligand exchange", "process": "A model of a step in thermal atomic layer etching. Materials and reagents are varied systematically, so this pair needn't be a known or workable etch.", "equation": "F* + Zn(CH₃)₂ → CH₃* + ZnF(CH₃)", "notation": "A star marks what is bound to the surface. Each gas is the one written molecule, though some would condense or form dimers, as those of Al and Ga do strongly.", "surface": "fluorinated β-Ga₂O₃(010), with 11.6 F per nm². The reacting atom is one of the top Ga atoms, chosen for its bonds to F. It starts with 3 F and 2 O as neighbours, of which no F is terminal. Only paths that hand the ligand to that atom were searched.", "series": [{"series": "On fluorides and fluorinated surfaces, Zn(CH₃)₂ hands one CH₃ to a metal atom, and leaves with one of the surface's halogen atoms", "what_changes": "the surface", "here": "fluorinated β-Ga₂O₃(010), with 11.6 F per nm²"}, {"series": "On fluorinated β-Ga₂O₃(010), with 11.6 F per nm², a reagent hands one CH₃ to one Ga atom, and leaves with one of the surface's halogen atoms", "what_changes": "the reagent", "here": "Zn(CH₃)₂"}, {"series": "On fluorinated β-Ga₂O₃(010), with 11.6 F per nm², ZnL₂ hands one L to one Ga atom, and leaves with one of the surface's halogen atoms", "what_changes": "the ligand L", "here": "CH₃"}], "method": {"slab": "The slab was cut from the bulk crystal, with 6 planes, of which the lowest 2 are held. Some of the top layer's O were each exchanged for two F, at places that were sought with the learned potential PET-MAD and ranked in r²SCAN+rVV10. Its back has the same ending, which is held too. For this record DFT relaxed all but the 48 held atoms of the slab's 136 (Ga₄₈O₅₆F₃₂), in a periodic cell of 11.59 by 12.21 Å at 104° (1.37 nm²) that is 27.5 Å high.", "dft": "Plane-wave PAW DFT, with a cutoff of 570 eV (around which the plane waves fade out), the Γ point alone, Gaussian smearing of 0.02 eV and a dipole correction. Each gas is one molecule in a box, at the same cutoff. Structures were converged on r²SCAN+rVV10's own forces, to 0.03 eV/Å unless a doubt says otherwise, by our optimiser, in which a learned potential only chooses the next point. Each energy is then a single point with a search for lower electronic states, magnetic ones included. The values in HSE06-D3(BJ), rev-vdW-DF2, RPBE and ωB97M-V are such single points on r²SCAN+rVV10's structures, and not those methods' own minima or saddles. RPBE has no dispersion term, so can put a state that dispersion binds, as it does a large adsorbed molecule, far too high.", "search": "Paths were searched with the potential PET-MAD (PET-MAD-S 1.6, learned from r²SCAN without spin), with D3(BJ) added. From 32 choices of reacting atoms it relaxed 238 poses with the bonds half made, tried to climb from 43 of them to saddles, and drove the bonds from 20 other starts, and found 14 paths, repeats included. The choices were of these sorts: Zn goes to a terminal F that isn't bonded to that Ga atom; Zn goes to a bridging F of the same Ga atom; Zn goes to a bridging F that isn't bonded to that Ga atom. 3 of the lowest paths were then tried in DFT. The record gives one that runs downhill from the gas if there is one, and otherwise the lowest, preferring those without side reactions. A lower path, or another reaction altogether, may exist. Any barrier between the gas and the path's start wasn't searched for in DFT. Where a path's products lie above its saddle, it was ranked mostly by their energy in the potential. The potential also searched for deeper bound states, from about 30 starts in which the ligand had already passed. In r²SCAN+rVV10, none had a rise to the products over 0.1 eV above the path's largest.", "zero_point_terms": "They are harmonic, from the vibrations of 17 atoms at and around the reacting bonds, with all the others held.", "warnings": "The optimiser's points go through the program's interface for dynamics, which can warn of a trajectory's energy whenever the search jumps to an unrelated structure. A real change of electronic state at a given structure shows against its single point, and is then listed as a doubt."}, "known_errors": ["This sort missed our check against the temperatures at which chlorosilanes begin to exchange Cl for F on fluoride powders, which tests only an order. Over 14 cases, the path's highest point over the free reagent in r²SCAN+rVV10 put 16 of 22 like pairs (73%) in the measured order, where the mark was 75% and chance gives 50%. No other reagent or sort of surface was tested. Si(CH₃)₄, which doesn't react, lay above SiCl₄ on 5 of the 5 fluorides that have both values, where the mark was 5 of 6. No single step's measured barrier was found.", "A search with twice the effort and another seed led DFT to a highest saddle or a product over 0.1 eV lower in 8 of 28 repeated cases (by up to 1.19 eV), and to another sort of outcome in 3. On bare oxides alone, it found a lower one in 4 of 7. A finer k-mesh changed 14 cases' energies by 0.003 eV on average (0.4% of their mean size), and by at most 0.01.", "Molecules and crystals passed our check of the changes between like cases, against measured or tabulated enthalpies, which include the vibrations that these energies lack. r²SCAN+rVV10's mean errors, with their shares of the enthalpies' mean size, were 0.17 eV (5%) for 19 sublimations of halides, 0.10 eV (9%) for 13 gaseous dimers and adducts, 0.31 eV (33%) for 9 gas reactions that each exchange two to four F for Cl (half of it from InF₃ alone) and 0.33 eV (35%) for 4 reactions that form gaseous acetylacetonates. In the first two groups its values mostly lie above the enthalpies. On r²SCAN+rVV10's structures the four shares were 4, 8, 50 and 52% in HSE06-D3(BJ); 11, 10, 39 and 46% in rev-vdW-DF2; 43, 42, 41 and 53% in RPBE; 4, 5, 35 and 24% in ωB97M-V.", "Energies are electronic ones, extrapolated to no smearing, with no zero-point, thermal or entropy terms and no spin–orbit coupling. They hold for this slab and coverage, and the slab's size wasn't varied for this case."], "doubts": ["Some of these results are doubtful; see the notes after them."], "reacting_bonds": {"site_and_mechanism": "Zn goes to a terminal F that isn't bonded to that Ga atom", "bonds_to_form": ["C142–Ga125", "Zn137–F134"], "bonds_to_break": ["Zn137–C142"]}, "outcome": "No barrier was found along this path. DFT followed it downhill to the reacted state. It starts 0.17 eV below the reactants apart, with the gas's nearest atom 3.0 Å from one of the surface's. The step's largest rise is from the path's end to the products apart.", "values": [{"quantity": "barrier from the path's start to its end", "definition": "No saddle was found, in r²SCAN+rVV10. The other methods didn't test that.", "eV": {"r²SCAN+rVV10": 0.0}}, {"quantity": "largest rise", "definition": "Each method's own largest rise from one state to a later one, between the reactants and the products, among the states that it calculated. In r²SCAN+rVV10 it's from the path's end to the products apart.", "eV": {"r²SCAN+rVV10": 2.41, "HSE06-D3(BJ)": 2.23, "rev-vdW-DF2": 1.77, "RPBE": 0.7, "ωB97M-V": 2.31}, "agreement": "The slab's 4 methods with dispersion span 0.64 eV, or 27% of r²SCAN+rVV10's value.", "zero_point_term_to_add_eV": {"r²SCAN+rVV10": -0.06}}, {"quantity": "reaction energy", "definition": "The energy of the products apart less that of the reactants apart. It's negative where the step releases energy. The surface after was relaxed from this path's end, and may not be in its lowest form.", "eV": {"r²SCAN+rVV10": 0.56, "HSE06-D3(BJ)": 0.5, "rev-vdW-DF2": 0.38, "RPBE": 0.46, "ωB97M-V": 0.58}, "agreement": "The slab's 4 methods with dispersion agree on the sign, and span 0.20 eV, or 36% of r²SCAN+rVV10's value. RPBE, without dispersion, has the same sign as r²SCAN+rVV10.", "zero_point_term_to_add_eV": {"r²SCAN+rVV10": 0.04}}, {"quantity": "reaction energy before anything leaves", "definition": "The energy of the path's end less that of the reactants apart.", "eV": {"r²SCAN+rVV10": -1.85, "HSE06-D3(BJ)": -1.73, "rev-vdW-DF2": -1.39, "RPBE": -0.24, "ωB97M-V": -1.73}, "agreement": "The slab's 4 methods with dispersion agree on the sign, and span 0.46 eV, or 25% of r²SCAN+rVV10's value. RPBE, without dispersion, has the same sign as r²SCAN+rVV10.", "zero_point_term_to_add_eV": {"r²SCAN+rVV10": 0.1}}, {"quantity": "desorption energy of what leaves", "definition": "The energy of the products apart less that of the path's end. It includes the surface's relaxation afterwards, and no barrier to it was searched for.", "eV": {"r²SCAN+rVV10": 2.41, "HSE06-D3(BJ)": 2.23, "rev-vdW-DF2": 1.77, "RPBE": 0.7, "ωB97M-V": 2.31}, "agreement": "The slab's 4 methods with dispersion agree on the sign, and span 0.64 eV, or 27% of r²SCAN+rVV10's value. RPBE, without dispersion, has the same sign as r²SCAN+rVV10.", "zero_point_term_to_add_eV": {"r²SCAN+rVV10": -0.06}}, {"quantity": "reaction energy once the surface has settled", "definition": "The same equation's energy, with the surface after in the lowest form that a separate search found for the ligand on that atom. It was relaxed by DFT, at a cutoff of 570 eV throughout, and no path to it was calculated. This record's doubts don't cover that form. In that form, 3 of the surface's own F have gone to new sites, and that state's energy includes this, on which the methods can differ much.", "eV": {"r²SCAN+rVV10": -0.12, "rev-vdW-DF2": -0.37, "RPBE": -0.55, "HSE06-D3(BJ)": -0.38, "ωB97M-V": -0.11}, "agreement": "The slab's 4 methods with dispersion agree on the sign, and span 0.27 eV, at least twice the size of r²SCAN+rVV10's value. RPBE, without dispersion, has the same sign as r²SCAN+rVV10."}], "notes": ["DFT also converged a saddle of a proposed path, at -0.47 eV from the reactants apart, which isn't on the path that is given."], "states": {"about": "All of these are r²SCAN+rVV10's, unless a key names another method. An atom's number is its place in the cell, and a bonded neighbour is any atom within about 1.3 times the sum of the covalent radii, which at a saddle can be a mere contact. Energies count from the surface before the step, with any arriving gas far away. Stiff vibrations are the harmonic ones above 1300 cm⁻¹, of the atoms around the reacting bonds alone. A slab's gap and edges are those of the whole thin slab at its k-points, surface states and underside included, so they aren't the material's own. Where a molecule has no bound empty level, its LUMO is a state of its box. The dipole is the whole cell's, and is positive where its positive end is on top.", "in_order": [{"state": "the surface before the step", "is": "a minimum", "bonded_neighbours_Å": {"Ga125": "O102 1.85, O116 1.87, F109 1.93, F131 1.94, F129 1.98", "F134": "Ga118 1.74"}, "bader_charges_e": {"Ga125": 2.11, "F134": -0.72}, "gap_eV": {"r²SCAN+rVV10": 3.34, "HSE06-D3(BJ)": 4.58}, "band_edges_from_the_vacuum_eV": {"r²SCAN+rVV10": {"highest_filled": -8.92, "lowest_empty": -5.59}, "HSE06-D3(BJ)": {"highest_filled": -9.83, "lowest_empty": -5.24}}, "dipole_e_Å": 0.0}, {"state": "the arriving gas", "is": "a molecule of ZnC₂H₆", "lengths_Å": {"Zn137–C142": 1.91}, "bonded_neighbours_Å": {"Zn137": "C142 1.91, C138 1.91", "C142": "H144 1.09, H143 1.09, H145 1.09, Zn137 1.91"}, "bader_charges_e": {"Zn137": 0.8, "C142": -0.37}, "homo_lumo_gap_eV": {"r²SCAN+rVV10": 5.91, "HSE06-D3(BJ)": 6.18}}, {"state": "the path's start", "is": "no minimum, but the point from which DFT's free relaxation began, as the potential's search placed it", "energy_eV": -0.17, "lengths_Å": {"C142–Ga125": 4.94, "Zn137–F134": 3.66, "Zn137–C142": 1.92}}, {"state": "the path's end", "is": "a minimum", "energy_eV": -1.85, "lengths_Å": {"C142–Ga125": 1.95, "Zn137–F134": 1.99, "Zn137–C142": 2.67}, "bonded_neighbours_Å": {"Ga125": "O116 1.87, O102 1.92, C142 1.95, F131 1.98", "F134": "Ga118 1.83, Zn137 1.99", "Zn137": "C138 1.91, F134 1.99, F109 2.02", "C142": "H143 1.09, H145 1.09, H144 1.09, Ga125 1.95"}, "bader_charges_e": {"Ga125": 1.76, "F134": -0.75, "Zn137": 1.07, "C142": -0.39}, "gap_eV": {"r²SCAN+rVV10": 2.84, "HSE06-D3(BJ)": 3.7}, "dipole_e_Å": 0.33, "other_bonds_since_the_reactants": "F109–Zn137 formed, and F109–Ga125 and Ga125–F129 parted"}, {"state": "the surface after the step", "is": "a minimum", "lengths_Å": {"C142–Ga125": 1.94}, "stiff_vibrations_per_cm": [1441, 1453, 3042, 3138, 3173], "bonded_neighbours_Å": {"Ga125": "C142 1.94, O102 1.96, O116 1.98, F131 2.09, F109 2.12", "C142": "H144 1.09, H143 1.09, H145 1.09, Ga125 1.94"}, "bader_charges_e": {"Ga125": 1.78, "C142": -0.34}, "gap_eV": {"r²SCAN+rVV10": 2.74, "HSE06-D3(BJ)": 3.66}, "band_edges_from_the_vacuum_eV": {"r²SCAN+rVV10": {"highest_filled": -8.16, "lowest_empty": -5.43}, "HSE06-D3(BJ)": {"highest_filled": -8.75, "lowest_empty": -5.1}}, "dipole_e_Å": 0.11, "other_bonds_since_the_reactants": "Ga125–F129 parted"}, {"state": "the leaving gas", "is": "a molecule of ZnCH₃F", "lengths_Å": {"Zn137–F134": 1.73}, "stiff_vibrations_per_cm": [1452, 1453, 3039, 3124, 3126], "bonded_neighbours_Å": {"F134": "Zn137 1.73", "Zn137": "F134 1.73, C138 1.89"}, "bader_charges_e": {"F134": -0.72, "Zn137": 1.01}, "homo_lumo_gap_eV": {"r²SCAN+rVV10": 6.9, "HSE06-D3(BJ)": 7.4}}]}, "structures": {"about": "Positions in Å of the reacting groups and the atoms that hold them, with the vacuum along +z. The minima and saddles are r²SCAN+rVV10's. The slab is periodic in its plane, so two bonded atoms may be printed a cell apart.", "the path's start": "O102 4.33 -0.01 13.63; F109 5.69 2.14 14.81; O116 2.88 2.11 14.85; Ga118 3.15 3.95 14.89; Ga125 4.26 0.91 15.23; F129 5.80 0.00 16.09; F131 2.89 0.00 16.27; F134 3.91 4.07 16.46; Zn137 5.52 3.07 19.59; C138 6.48 4.65 19.11; H139 6.19 5.48 19.76; H140 7.56 4.52 19.19; H141 6.24 4.95 18.08; C142 4.59 1.48 20.13; H143 5.15 0.58 19.90; H144 4.43 1.50 21.22; H145 3.60 1.40 19.67", "the path's end": "O102 4.31 0.10 13.86; F109 5.88 2.32 14.89; O116 2.70 2.18 14.91; Ga118 3.10 3.97 14.77; Ga125 3.97 0.95 15.55; F129 6.45 -0.59 16.67; F131 2.47 -0.06 16.37; F134 4.16 4.08 16.26; Zn137 6.03 3.46 16.55; C138 7.33 4.24 17.71; H139 6.78 4.50 18.61; H140 8.13 3.54 17.97; H141 7.77 5.15 17.31; C142 4.66 1.29 17.33; H143 4.52 0.38 17.91; H144 5.74 1.49 17.40; H145 4.06 2.09 17.78"}, "notes_on_the_results": {"doubts": ["This path leaves the surface 0.68 eV above its lowest form, so its reaction energy, and any rise to its products, overstate what the exchange has to cost."]}, "run_times": ["search for a molecule's low forms with the learned potential OrbMol-v2, 2 runs (6 to 9 atoms): 13 to 14 s each on 8 vCPUs (AMD EPYC, Intel Xeon).", "search for the step's paths with the learned potential PET-MAD and D3(BJ) (145 atoms): 6,167 s on 16 vCPUs (Intel Xeon).", "r²SCAN+rVV10 relaxation, with the learned potential PET-MAD choosing the steps, 11 runs (136 to 145 atoms): 41 to 895 s each on 16 vCPUs (AMD EPYC, Intel Xeon).", "r²SCAN+rVV10 single point, with a search for lower electronic states, 13 runs (136 to 145 atoms): 73 to 292 s each on 16 vCPUs (AMD EPYC, Intel Xeon, Intel Xeon 6975P-C).", "r²SCAN+rVV10 relaxation of a molecule in the DFT code, with the learned potential PET-MAD choosing the steps, 3 runs (6 to 9 atoms): 24 to 45 s each on 8 vCPUs (AMD EPYC, Intel Xeon).", "r²SCAN+rVV10 single point of a molecule in the DFT code, with a search for lower electronic states, 5 runs (6 to 9 atoms): 26 to 43 s each on 8 vCPUs (AMD EPYC, AMD EPYC 9755).", "r²SCAN+rVV10 search for saddles and their ends in the DFT code, with the learned potential PET-MAD choosing the steps (145 atoms): 9,780 s on 16 vCPUs (Intel Xeon).", "rev-vdW-DF2 single point of a molecule in the DFT code, with a search for lower electronic states, 4 runs (6 to 9 atoms): 17 to 29 s each on 8 vCPUs (AMD EPYC, Intel Xeon).", "RPBE single point of a molecule in the DFT code, with a search for lower electronic states, 4 runs (6 to 9 atoms): 10 to 16 s each on 8 vCPUs (AMD EPYC, Intel Xeon).", "HSE06-D3(BJ) single point of a molecule in the DFT code, with a search for lower electronic states, 4 runs (6 to 9 atoms): 28 to 40 s each on 8 vCPUs (AMD EPYC, Intel Xeon).", "ωB97M-V single point of a molecule in the DFT code, with a search for lower electronic states, 2 runs (6 to 9 atoms): 78 to 161 s each on 8 vCPUs (Intel Xeon).", "rev-vdW-DF2 single point, with a search for lower electronic states, 3 runs (136 to 139 atoms): 44 to 89 s each on 16 vCPUs (AMD EPYC).", "RPBE single point, with a search for lower electronic states, 3 runs (136 to 139 atoms): 32 to 56 s each on 16 vCPUs (AMD EPYC).", "HSE06-D3(BJ) single point, with a search for lower electronic states, 3 runs (136 to 139 atoms): 14 to 20 s each on one H200.", "ωB97M-V single point, with a search for lower electronic states (136 atoms): 35 s on one H100.", "rev-vdW-DF2 single points on 2 structures in the DFT code, with a search for lower electronic states (145 atoms): 254 s on 16 vCPUs (Intel Xeon).", "RPBE single points on 2 structures in the DFT code, with a search for lower electronic states (145 atoms): 124 s on 16 vCPUs (Intel Xeon 6975P-C).", "HSE06-D3(BJ) single points on 2 structures in the DFT code, with a search for lower electronic states (145 atoms): 35 s on one H100.", "ωB97M-V single points on 2 structures in the DFT code, with a search for lower electronic states (145 atoms): 86 s on one H100.", "r²SCAN+rVV10 force constants by finite differences in the DFT code, 3 runs (136 to 145 atoms): 641 to 1,465 s each on 16 vCPUs (AMD EPYC, Intel Xeon 6975P-C).", "r²SCAN+rVV10 force constants by finite differences in the DFT code, 2 runs (6 to 9 atoms): 171 to 254 s each on 8 vCPUs (Intel Xeon).", "search for bound states with the learned potential PET-MAD and D3(BJ) (145 atoms): 257 s on 16 vCPUs (AMD EPYC).", "ωB97M-V single point, with a search for lower electronic states, 2 runs (136 to 139 atoms): 33 to 46 s each on one H200.", "search for low forms with the learned potential PET-MAD and D3(BJ) (139 atoms): 1,985 s on 16 vCPUs (AMD EPYC).", "r²SCAN+rVV10 relaxation of a molecule in the DFT code, with the learned potential OrbMol-v2 choosing the steps, 2 runs (6 to 9 atoms): 19 to 20 s each on 16 vCPUs (AMD EPYC).", "a run of the DFT code that needed more memory, 2 runs (6 to 9 atoms): 49 to 50 s each on 8 vCPUs (AMD EPYC).", "ωB97M-V single point of a molecule in the DFT code, with a search for lower electronic states, 2 runs (6 to 9 atoms): 17 to 18 s each on one H200."]}